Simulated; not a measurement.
{"formula": "V7Ga3H2", "space_group": "Cmmm", "property": "relaxed structure and formation energy", "method": {"name": "r²SCAN", "program": "dft", "known_error": "On alloys and other crystals with few anions or none in our tests, it missed measured formation enthalpies by 0.05 eV per atom and volumes by 1.5% on average. Its competing phases and elements may have used any of our builds. Put on one zero, their energies agreed within 0.13 meV per atom in nine of ten, but about one magnetic run in fifty ended in another state."}, "notes": ["A learned potential took the relaxation's first steps, and DFT finished it. No distortion of lower symmetry was looked for, except any that an order of spins or orbitals brings, so the crystal may be unstable against one.", "The hull is built from a list of measured and predicted phases of these elements, in the same method. Most of those were relaxed by a learned potential and then loosely by DFT, which in a few left the potential's cell as it was.", "In our tests the cohesive energies of 22 transition metals missed by 0.4 eV per atom on average, and a compound carries its elements' errors in proportion.", "The states at the Fermi level are averaged over about 0.1 eV.", "A label such as V1 counts that element's sites, in the structure's order.", "The formation energy is relative to bcc V, α-Ga and H₂ molecules.", "Our list of phases has no other structure of this formula, so none was compared."], "structure": {"cell": {"a": 3.678, "b": 19.923, "c": 3.782}, "sites": [["V", "2a", 0, 0, 0], ["V", "4i", 0, 0.2026, 0], ["V", "4i", 0, 0.3983, 0], ["V", "4j", 0, 0.0989, 0.5], ["Ga", "2c", 0.5, 0, 0.5], ["Ga", "4j", 0, 0.3031, 0.5], ["H", "4i", 0, 0.0989, 0]], "relaxed_in": "r²SCAN", "before_relaxation": {"source": "a calculated one from the Open Quantum Materials Database", "space_group": "Cmmm", "cell": {"a": 3.66, "b": 19.946, "c": 3.823}, "sites": [["V", "2a", 0, 0, 0], ["V", "4i", 0, 0.2026, 0], ["V", "4i", 0, 0.3985, 0], ["V", "4j", 0, 0.0986, 0.5], ["Ga", "2c", 0.5, 0, 0.5], ["Ga", "4j", 0, 0.3036, 0.5], ["H", "4i", 0, 0.0985, 0]]}}, "values": {"formation_energy_eV_per_atom": -0.296, "energy_above_hull_meV_per_atom": 0, "cohesive_energy_eV_per_atom": 4.12, "band_gap_eV": 0.0, "states_at_fermi_level_per_eV_per_atom": 0.48, "unenhanced_sommerfeld_coefficient_mJ_per_K2_per_mol_of_atoms": 1.14, "density_g_per_cm3": 6.8, "volume_Å3_per_atom": 11.55, "magnetic_order": "none", "dimensions_of_bonding": 3, "is_polar": false, "nearest_neighbours_Å": {"V–H": 1.84, "V–Ga": 2.64}, "neighbours": {"V1, V3 and V4": "2 H at 1.84 to 1.97 Å (177 to 180° apart), 4 Ga at 2.64 to 2.77 Å and 8 V at 2.64 to 2.80 Å", "V2": "1 H at 2.07 Å, 6 V (2 at 2.64, 2 at 2.72 and 2 at 2.80 Å) and 6 Ga (4 at 2.64 and 2 at 2.75 Å)", "Ga1": "12 V (4 at 2.64, 4 at 2.69 and 4 at 2.77 Å) [cuboctahedron]", "Ga2": "10 V (4 at 2.64, 4 at 2.68 and 2 at 2.75 Å) and 2 Ga at 2.80 Å [cuboctahedron]", "H": "6 V at 1.84 to 2.07 Å [HV₆ octahedron, uneven bonds]"}, "lowest_mixture_of_other_formulas": [{"formula": "V3GaH2", "space_group": "Ama2", "share_of_atoms": 0.5, "formation_energy_eV_per_atom": -0.302, "structure_is_from": "our own calculations"}, {"formula": "V3Ga", "space_group": "Fm-3m", "share_of_atoms": 0.333, "formation_energy_eV_per_atom": -0.278, "structure_is_from": "our own calculations"}, {"formula": "VGa", "space_group": "P4/mmm", "share_of_atoms": 0.167, "formation_energy_eV_per_atom": -0.301, "structure_is_by_analogy": true}], "energy_above_that_mixture_meV_per_atom": -2}, "notes_on_the_results": {"notes": ["The relaxed crystal is itself among the listed phases, one from OQMD.", "No lower state came from starting with parallel or opposed spins."]}, "run_times": {"relaxation_and_ground_state": ["The learned potential PET-OMat, first guess at the structure, which DFT may not use (12 atoms): 8 s on 4 vCPUs (Intel Xeon).", "r²SCAN single point, 14 runs (12 atoms): from 10 s (240 k-points, light settings) to 62 s (240 k-points, spin-polarised, light settings) on 4 vCPUs (Intel Xeon), summing to 6.9 min.", "r²SCAN single point, 4 runs (24 atoms, 120 k-points, spin-polarised, light settings): 20 to 34 s each on 16 vCPUs (Intel Xeon), summing to 1.7 min.", "r²SCAN relaxation (12 atoms, 280 k-points, 9 steps): 19 s on 16 vCPUs (Intel Xeon).", "r²SCAN single point with band energies (12 atoms, 432 k-points, bands at 280 k-points): 8 s on 16 vCPUs (AMD EPYC).", "Together these used 63 vCPU-minutes."]}}